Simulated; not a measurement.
{"formula": "C22H28I2N4O2PtS2", "space_group": "P-1", "property": "orbital make-up of the electronic states", "method": {"name": "r²SCAN+rVV10, with Löwdin's projections of the states", "program": "our DFT code", "known_error": "In our tests on 61 crystals, our DFT code and VASP agreed within 0.05 eV on a centre and 1 point on a share nine times in ten, but another choice of orbitals often changes a share by 10 to 60% of itself, and typically moves a centre by 0.1 eV, or by 0.3 for an early metal's d and 0.7 for a metal's p."}, "notes": ["Our DFT code projects the states on free atoms' orbitals, made orthogonal by Löwdin's method, and our own script averages over energy, so counts and shares are approximate.", "A shell's centre is the mean energy of the middle 80% of its filled states, over all its element's atoms, and its marks are the means around their 10% and 90% points. Its count includes its share of the bonds, so a formally empty shell has one too.", "Energies are from the valence-band top, and states are counted down to −12 eV. A shell may have gaps between its marks, so its centre is a mean and needn't be a level. Weight in a distant band can pull a mark far out, and the centre too.", "The shares of the highest filled and the lowest empty state are means over any states that are degenerate with them. Those within 0.3 eV can differ, since a flatter band nearby can outweigh that state.", "The rest of the states lies in shells that aren't named, such as most elements' outer s, or in no orbital, as between the atoms. Most metals' empty p shells aren't projected on, so their neighbours' counts and shares take in part of that weight.", "These states are calculated without spin–orbit coupling, which would split I 5p and Pt 5d.", "The remaining notes are on the crystal's structure and ground state.", "In a crystal of molecules, the gap in r²SCAN+rVV10 was typically 35 to 45% narrower than by G₀W₀ in our tests.", "With spin–orbit coupling a gap in r²SCAN+rVV10 is usually too narrow, so it needn't be nearer the real one than the gap without."], "caution": "Some of these results are doubtful; see the notes after them.", "values": {"filled_shells": {"N 2p": {"electrons_per_atom": 3.4, "centre_eV": -6.22, "lower_mark_eV": -10.3, "upper_mark_eV": -1.6}, "H 1s": {"electrons_per_atom": 0.7, "centre_eV": -5.74, "lower_mark_eV": -10.2, "upper_mark_eV": -2.9}, "Pt 5d": {"electrons_per_atom": 8.9, "centre_eV": -2.08, "lower_mark_eV": -4.5, "upper_mark_eV": -0.2}, "C 2p": {"electrons_per_atom": 2.7, "centre_eV": -5.09, "lower_mark_eV": -9.2, "upper_mark_eV": -1.8}, "O 2p": {"electrons_per_atom": 4.6, "centre_eV": -3.96, "lower_mark_eV": -7.3, "upper_mark_eV": -1.6}, "S 3p": {"electrons_per_atom": 4.2, "centre_eV": -2.84, "lower_mark_eV": -6.3, "upper_mark_eV": -0.4}, "I 5p": {"electrons_per_atom": 5.4, "centre_eV": -1.16, "lower_mark_eV": -3.5, "upper_mark_eV": -0.1}}, "shares_within_0.3_eV_of_the_valence_band_top_percent": {"I 5p": 51, "Pt 5d": 24, "S 3p": 15, "N 2p": 5, "C 2p": 2, "H 1s": 1, "the rest": 1}, "shares_within_0.3_eV_of_the_conduction_band_bottom_percent": {"C 2p": 49, "I 5p": 11, "O 2p": 10, "Pt 5d": 10, "S 3p": 9, "N 2p": 5, "H 1s": 1, "the rest": 6}, "shares_of_the_highest_filled_state_percent": {"I 5p": 64, "Pt 5d": 31, "C 2p": 2, "S 3p": 1, "the rest": 1}, "shares_of_the_lowest_empty_state_percent": {"C 2p": 46, "Pt 5d": 12, "I 5p": 11, "O 2p": 11, "S 3p": 9, "N 2p": 5, "H 1s": 1, "the rest": 6}}, "structure": {"cell": {"a": 7.287, "b": 10.175, "c": 10.427, "alpha": 67.63, "beta": 74.28, "gamma": 70.28}, "sites": [["N", "2i", 0.0601, 0.1207, 0.2314], ["N", "2i", 0.2434, 0.9221, 0.3882], ["H", "2i", 0.0173, 0.4581, 0.35], ["H", "2i", -0.0064, 0.1494, 0.1471], ["H", "2i", 0.1666, 0.2817, 0.7536], ["H", "2i", 0.1911, 0.6686, 0.9226], ["H", "2i", 0.2395, 0.999, 0.4301], ["H", "2i", 0.2568, 0.6986, 0.4819], ["H", "2i", 0.2961, 0.4411, 0.4706], ["H", "2i", 0.349, 0.4205, 0.3025], ["H", "2i", 0.3628, 0.2183, 0.9393], ["H", "2i", 0.3729, 0.4126, 0.0223], ["H", "2i", 0.3659, 0.7898, 0.6353], ["H", "2i", 0.4299, 0.176, 0.4954], ["H", "2i", 0.4587, 0.74, 0.3502], ["H", "2i", 0.4895, 0.519, 0.6473], ["Pt", "1a", 0, 0, 0], ["C", "2i", 0.0455, 0.2269, 0.2883], ["C", "2i", 0.0674, 0.5117, 0.7323], ["C", "2i", 0.0707, 0.6222, 0.7796], ["C", "2i", 0.1532, 0.9732, 0.2783], ["C", "2i", 0.1703, 0.3671, 0.7903], ["C", "2i", 0.1814, 0.5859, 0.8848], ["C", "2i", 0.2801, 0.3312, 0.895], ["C", "2i", 0.286, 0.4409, 0.9414], ["C", "2i", 0.3573, 0.7702, 0.4396], ["C", "2i", 0.4149, 0.4066, 0.3906], ["C", "2i", 0.4697, 0.7526, 0.5504], ["O", "2i", 0.1244, 0.1971, 0.3897], ["S", "2i", 0.1548, 0.8586, 0.194], ["I", "2i", 0.348, 0.9496, 0.841]], "relaxed_in": "r²SCAN+rVV10", "starting_structure": "a measured one from the Crystallography Open Database"}, "ground_state": {"method": "r²SCAN+rVV10", "program": "our DFT code", "energy_above_hull_meV_per_atom": 161, "magnetic_order": "none"}, "notes_on_the_results": {"notes": ["What a shell has below the lowest energy that is counted, as in the 2s bands of N, O and F, is left out, so its count can be short. That limit may run through a band here, so the marks and centres of N 2p and H 1s may depend on it."]}, "run_times": {"this_property": ["Our DFT code, r²SCAN+rVV10 single point with density of states (61 atoms, 36 k-points, 288-point k-mesh for the density of states): 2.8 min on 16 vCPUs (Intel Xeon)."]}}